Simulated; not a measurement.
{"formula": "Na2ZnGe2Se6", "space_group": "I4/mcm", "property": "relaxed structure and ground state", "method": {"name": "rVV10", "program": "VASP 6.6.1", "in_general": "The crystal is relaxed with density functional theory in VASP, a plane-wave PAW code, using rVV10, a nonlocal van der Waals functional, with spin. DFT starts from a learned potential's guess (PET-MAD or PET-OMat) where that lies near the starting structure, and from the starting structure too where the guess goes far. A few collinear magnetic orders are tried wherever a moment survives, and the relaxation keeps the starting symmetry unless such an order lowers it. All this is at 0 K, for perfectly ordered crystals, without zero-point energy, spin–orbit coupling or a Hubbard U. VASP gives the energies, forces and stresses, and our own optimiser moves the atoms and the cell, with the stress corrected for the finite cutoff."}, "values": {"volume_Å3_per_atom": 26.69, "density_g_per_cm3": 4.13, "formation_energy_eV_per_atom": -0.584, "band_gap_eV": 1.02, "least_direct_gap_eV": 1.09, "magnetic_order": "none"}, "structure": {"cell": {"a": 7.844, "c": 19.091}, "sites": [["Na", "8f", 0, 0, 0.1193], ["Zn", "4b", 0, 0.5, 0.25], ["Ge", "8g", 0, 0.5, 0.0855], ["Se", "8h", 0.1666, 0.6666, 0], ["Se", "16l", 0.1712, 0.6712, 0.3375]], "relaxed_in": "rVV10", "starting_structure": "a measured one from the Crystallography Open Database", "before_relaxation": {"space_group": "I4/mcm", "cell": {"a": 7.757, "c": 18.734}, "sites": [["Na", "8f", 0, 0, 0.1171], ["Zn", "4b", 0, 0.5, 0.25], ["Ge", "8g", 0, 0.5, 0.0853], ["Se", "8h", 0.1623, 0.6623, 0], ["Se", "16l", 0.1683, 0.6683, 0.3386]]}}, "measured": ["Measured at an unlisted temperature: a = 7.757 Å and c = 18.734 Å (Zhou et al., Dalton Transactions, 2016; COD 7038847). The relaxed volume is 4.2% larger. In the measured cell, the relaxed fractional coordinates put every atom within 0.05 Å of its measured place."], "notes_on_the_results": {"notes": ["Relaxed Na₂ZnGe₂Se₆: space group I4/mcm, 22 atoms in the primitive cell, 26.69 Å³ per atom, 4.13 g/cm³", "Neighbours: Na has 8 Se (4 at 3.02 and 4 at 3.71 Å). Zn has 4 Se at 2.53 Å [ZnSe₄ tetrahedron, angles 97 to 116°]. Ge has 4 Se (2 at 2.40 and 2 at 2.46 Å) [GeSe₄ tetrahedron, angles 97 to 114°]. Se1 has 2 Ge at 2.46 Å (83° apart) and 4 Na at 3.71 Å. Se2 has 1 Ge at 2.40 Å, 1 Zn at 2.53 Å (Ge–Se–Zn 79°) and 2 Na at 3.02 Å. The shortest Zn–Ge distance is 3.14 Å, Ge–Ge 3.26 Å and Na–Ge 3.97 Å.", "Formation energy: −0.584 eV per atom, from bcc Na (space group Im-3m), hcp Zn (space group P6_3/mmc), Ge (space group Fd-3m) and trigonal Se (space group P3_121).", "Magnetism: no moments survive from a start with parallel spins.", "Band gap (rVV10): 1.02 eV, indirect, from a point near k = (0.22, 0.22, 0) to the zone-boundary point k = (0, 0, 1). The least direct gap is 1.09 eV, at the zone-boundary point k = (0, 0, 1). Here k is in the reciprocal axes of the conventional cell."]}, "run_times": {"this_calculation": ["VASP, rVV10 single point, 2 runs (22 atoms): 62 s (9 k-points, spin-polarised, light settings) and 1.8 min (32 k-points) on 32 vCPUs.", "The learned potential PET-OMat, finite-difference Hessian to precondition DFT's relaxation (22 atoms): 13 s on 4 vCPUs (Intel Xeon).", "VASP, rVV10 relaxation (22 atoms, 9 k-points, 5 steps): 2.9 min on 32 vCPUs (AMD EPYC).", "VASP, rVV10 single point with band energies (22 atoms, 16 k-points, bands at 57 k-points): 3.3 min on 32 vCPUs (Intel Xeon).", "Together these used 4.8 vCPU-hours."]}}